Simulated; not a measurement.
{"formula": "Sc5Ni4Pd", "space_group": "P4/mmm", "property": "optical response and colour of a metal", "method": {"name": "r²SCAN", "program": "dft", "known_error": "In our tests on 21 metals, its reflectance near 633 nm missed the measured one by 4 percentage points in the median, but by 19 to 28 in copper, TiN and AuAl₂, and in an earlier test by 38 in VN."}, "notes": ["The spectrum is that of independent particles, without local fields or spin–orbit coupling. The free electrons' damping isn't calculated, but taken as 0.1 eV. The transitions between bands are smeared by 0.1 eV, and their lifetimes, which would smooth peaks and dips, are left out.", "A reflectance is a flat surface's at normal incidence, and the colour is that of its mirror reflection in daylight. They and ε are means over polarisations. The film is free-standing and has that mean ε, and the sunlight is AM1.5G. The sphere is far smaller than the wavelength, and a value for a range is a mean over photon energy. The dip is the lowest clear local minimum from 390 to 750 nm, and its place is only rough.", "The lowest plasmon is taken as the first energy at which ε₁ rises through zero with an ε₂ under 2, or under 5 if that zero is sharp. The strongest peak of energy loss can lie far higher. Over 8 eV ε₁ often grazes zero, so the plasmon can be many eV wide, and another zero could have counted. Its energy hasn't been tested against measurement."], "values": {"unscreened_plasma_energy_of_free_electrons_eV": 5.99, "least_unscreened_plasma_energy_over_polarisations_eV": 5.52, "polarisation_of_plasmon_and_onset": "across c", "lowest_plasmon_eV": 12.74, "interband_onset_eV": null, "reflectance_percent": {"450 nm": 34, "550 nm": 32, "633 nm": 42, "650 nm": 45}, "permittivity_at_633_nm": {"ε1": -1.8, "ε2": 6.6}, "dip_in_reflectance": {"wavelength_nm": 550, "reflectance_percent": 32}, "interband_ε2": {"0.5 eV": 18, "0.75 eV": 18, "1 eV": 15, "1.25 eV": 8.4, "1.5 eV": 6.6, "2 eV": 6.1, "3 eV": 11, "5 eV": 11}, "plasmonic_quality_−ε1/ε2_at_633_nm": 0.27, "colour_CIELAB": {"L*": 65, "a*": 8, "b*": -1, "C*": 8}, "sunlight_absorbed_by_an_opaque_piece_percent": 40, "daylight_through_a_10_nm_film_percent": 51, "width_of_hyperbolic_range_eV": 0.0, "absorption_of_a_small_sphere_in_water_um2_per_um3": {"400 to 700 nm": 22, "700 to 1350 nm": 8.5}, "mean_interband_ε2_from_800_to_2500_nm": 13}, "structure": {"cell": {"a": 3.168, "c": 15.981}, "sites": [["Sc", "1a", 0, 0, 0], ["Sc", "2g", 0, 0, 0.1957], ["Sc", "2g", 0, 0, 0.3913], ["Ni", "2h", 0.5, 0.5, 0.0975], ["Ni", "2h", 0.5, 0.5, 0.2941], ["Pd", "1d", 0.5, 0.5, 0.5]], "relaxed_in": "r²SCAN", "starting_structure": "a calculated one from the Alexandria database"}, "ground_state": {"method": "r²SCAN", "program": "dft", "energy_above_hull_meV_per_atom": 2, "magnetic_order": "none"}, "notes_on_the_results": {"notes": ["The free electrons' plasma energy is 5.99 eV (6.2 across c and 5.5 along c). The plasmon is given for light polarised across c, where the crystal conducts best. That polarisation's ε₁ first rises through zero at 2.09 eV, but with an ε₂ of 6.8 that is too damped to count as a plasmon. The lowest zero that is sharp, or has little loss, is the plasmon at 12.74 eV.", "Up to 8 eV, the mean ε₂ of the transitions between bands has a local peak of 13 at 3.6 eV. For light polarised across c, the ε₂ of the transitions between bands is already over 1 at 0.3 eV, the lowest energy that is looked at, so no onset is given. A clear window, in which it stays under 1 just above the plasmon, is looked for only where the plasmon lies under 5 eV.", "At 633 nm, depending on the polarisation, it reflects 41% across c and 44% along c, a contrast of 3 points.", "Between 0.5 and 5 eV, a small sphere of it in water absorbs with its most prominent peak at 1.87 eV, where its cross-section for each volume is 31 μm² per μm³ and ε is −3.7 + 6.5i for the polarisation that absorbs most. By 5 eV that cross-section has risen further, to 49. The sphere's plasmon needs ε₁ near −3.5 and a small ε₂.", "From 4.56 eV to 4.74 eV, ε₁ is negative for one polarisation and positive for another. But to count as hyperbolic it has to be larger in size than ε₂ in both, and no such range is 0.05 eV wide. Within that stretch it comes nearest at 4.66 eV, where ε is −0.74 + 12i across c and 0.60 + 11i along c."]}, "run_times": {"this_property": ["r²SCAN single point with independent-particle optics (10 atoms, 392 k-points, 177 bands, k·p interpolation between the k-points): 2.0 min on 4 vCPUs (AMD EPYC)."]}}